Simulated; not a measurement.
{"formula": "Ca2ZnN2", "space_group": "I4/mmm", "property": "pair of antisites", "of": {"defect": "Ca and Zn on each other's sites", "ends_as": "another defect, in which an exchanged atom lies far from the site that it was given", "charge": 0}, "method": {"name": "r²SCAN supercell, relaxed in a fixed cell", "program": "dft", "known_error": "It wasn't checked against measurement; in our tests larger cells changed it by up to 0.52 eV, and may change it by more where the two atoms aren't neighbours or leave their sites."}, "notes": ["Two nearby atoms of unlike elements, from among Ca and Zn, were exchanged in a supercell of 60 atoms that repeats every 10.1 Å, and all atoms were relaxed in the fixed cell.", "Only the neutral defect was calculated, though in a crystal with a gap a charged one may cost less."], "values": {"energy_to_exchange_two_nearby_atoms_eV": 3.7}, "structure": {"cell": {"a": 3.571, "c": 12.503}, "sites": [["Ca", "4e", 0, 0, 0.3369], ["Zn", "2a", 0, 0, 0], ["N", "4e", 0, 0, 0.1456]], "relaxed_in": "r²SCAN", "starting_structure": "a measured one from the Crystallography Open Database"}, "ground_state": {"method": "r²SCAN", "program": "dft", "energy_above_hull_meV_per_atom": 0, "magnetic_order": "none"}, "notes_on_the_results": {"notes": ["The pair is Ca–Zn (3.25 Å), whose exchange takes 3.70 eV.", "The exchanged Ca ends 1.0 Å from the site that it was given, so the energy is that of what the swap turns into, and not of a plain pair of antisites. The distances that shorten by 0.4 Å or more, to under 3.6 Å, are 1 Ca–Zn from 3.33 to 2.87 Å, 2 Ca–Zn from 3.57 to 2.97 Å, 1 N–Zn from 2.53 to 2.08 Å and 2 Ca–N from 4.01 to 2.96 Å. One Ca atom moves by 1.0 Å.", "The crystal's gap in r²SCAN is 1.01 eV, and the swap leaves no level deep in it, and no free electrons or holes.", "A learned potential (PET-OMat) gave DFT its first guess. It also pushed the atoms around this pair to look for other minima, and the lowest that it reached in that way led DFT to a higher form. Also relaxed: the same pair from a pushed guess, 0.13 eV higher.", "The remaining notes are on the crystal's structure and ground state.", "At its size, the gap in r²SCAN is typically 20 to 40% too narrow, by our tests, and can be under half the real one."]}, "run_times": {"this_property": ["The learned potential PET-OMat, relaxations of a supercell with an antisite pair (60 atoms, 1 defect position): 37 s on 16 vCPUs (AMD EPYC).", "r²SCAN relaxation in a fixed cell, 3 runs (60 atoms, 8 k-points, 5 steps): 83 s to 2.2 min each on 4 vCPUs, summing to 5.1 min.", "r²SCAN single point, 6 runs: from 3 s (5 atoms, 96 k-points) to 1.9 min (60 atoms, 3×3×3 k-mesh) on 4 vCPUs, summing to 5.8 min.", "r²SCAN single point, 2 runs (60 atoms, 8 k-points, spin-polarised): 33 s each on 16 vCPUs (AMD EPYC).", "Together these used 71 vCPU-minutes.", "Its runs, timed or not, include those on the perfect crystal."]}}